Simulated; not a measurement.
{"formula": "K2MgO2", "space_group": "Ibam", "property": "relaxed structure and formation energy", "method": {"name": "r²SCAN", "program": "dft", "known_error": "On oxides and halides in our tests, it missed measured formation enthalpies by 0.07 eV per atom and volumes by 1% on average. Its competing phases and elements may have used any of our builds. Put on one zero, their energies agreed within 0.13 meV per atom in nine of ten, but about one magnetic run in fifty ended in another state."}, "notes": ["A learned potential took the relaxation's first steps, and DFT finished it. No distortion of lower symmetry was looked for, except any that an order of spins or orbitals brings, so the crystal may be unstable against one.", "The hull is built from a list of measured and predicted phases of these elements, in the same method. Most of those were relaxed by a learned potential and then loosely by DFT, which in a few left the potential's cell as it was.", "The formation energy is relative to bcc K, hcp Mg and O₂ molecules.", "The gap in r²SCAN is typically 20 to 30% too narrow, by our tests."], "structure": {"cell": {"a": 5.972, "b": 10.416, "c": 5.413}, "sites": [["K", "8j", 0.1266, 0.3454, 0], ["Mg", "4a", 0, 0, 0.25], ["O", "8j", 0.1807, 0.0946, 0]], "relaxed_in": "r²SCAN", "before_relaxation": {"source": "a calculated one from the Materials Project", "space_group": "Pbcn", "cell": {"a": 10.404, "b": 5.966, "c": 5.44}, "sites": [["K", "8d", 0.155, 0.1242, 0.0333], ["Mg", "4c", 0, 0.5084, 0.25], ["O", "8d", 0.0945, 0.3196, 0.4951]]}}, "values": {"formation_energy_eV_per_atom": -1.89, "energy_above_hull_meV_per_atom": 11, "cohesive_energy_eV_per_atom": 3.71, "band_gap_eV": 3.4, "gap_is_direct": false, "least_direct_gap_eV": 3.75, "density_g_per_cm3": 2.65, "volume_Å3_per_atom": 16.84, "magnetic_order": "none", "dimensions_of_bonding": 3, "is_polar": false, "nearest_neighbours_Å": {"Mg–O": 1.99, "K–O": 2.63}, "neighbours": {"K": "5 O at 2.63 to 3.01 Å [1 more O at 3.37 Å]", "Mg": "4 O at 1.99 Å [MgO₄ tetrahedron, angles 94 to 121°]", "O": "2 Mg at 1.99 Å (86° apart) and 5 K at 2.63 to 3.01 Å"}, "shortest_distances_of_other_pairs_Å": {"Mg–Mg": 2.71, "K–Mg": 3.07, "K–K": 3.1}, "lowest_mixture_of_other_formulas": [{"formula": "K6MgO4", "space_group": "P6_3mc", "share_of_atoms": 0.733, "formation_energy_eV_per_atom": -1.512, "structure_is_from": "the Materials Project"}, {"formula": "MgO", "space_group": "Fm-3m", "share_of_atoms": 0.267, "formation_energy_eV_per_atom": -2.973, "structure_is_from": "the Materials Project"}], "energy_above_that_mixture_meV_per_atom": 11}, "notes_on_the_results": {"notes": ["The crystal's relaxation began in space group Pbcn with 20 atoms in the primitive cell, and ended within 0.03 Å of the higher symmetry of space group Ibam.", "Through its 4 O, Mg shares edges with 2 Mg. That count leaves out K.", "Another structure of this formula, one from the Materials Project in space group Pbcn, lies 1 meV per atom above the crystal, which counts as a tie, and has nearly the same volume.", "The relaxed crystal is itself among the listed phases, one built by analogy with a form of K₂ZnO₂.", "No moments survive from a start with parallel spins.", "The band gap is indirect, from the zone-boundary point k = (0, 1, 0) to Γ. The least direct gap lies at Γ. Here k is in the reciprocal axes of the conventional cell."]}, "run_times": {"relaxation_and_ground_state": ["The learned potential PET-MAD, first guess at the structure, which DFT may not use (20 atoms): 14 s on 4 vCPUs (AMD EPYC).", "r²SCAN single point, 3 runs: from 5 s (10 atoms, 240 k-points) to 28 s (20 atoms, 36 k-points, spin-polarised) on 4 vCPUs, summing to 42 s.", "r²SCAN relaxation, 2 runs: 5 s (10 atoms, 72 k-points, 2 steps) and 23 s (20 atoms, 36 k-points, 8 steps) on 4 vCPUs (Intel Xeon 6975P-C).", "r²SCAN relaxation, 2 runs (20 atoms, 2 steps): 4 s (36 k-points) and 9 s (120 k-points) on 16 vCPUs (AMD EPYC).", "r²SCAN single point with band energies, 2 runs (10 atoms, 72 k-points): 3 s (bands at 8 k-points) and 11 s (bands at 76 k-points) on 4 vCPUs.", "Together these used 10 vCPU-minutes."]}}